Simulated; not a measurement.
{"fragment": "CHCHCH", "formula": "C3H3", "face": "Ir(100)", "about": "Part of a network of reactions for the thermal atomic layer deposition of Ir on itself. The slab was cut from the crystal at rev-vdW-DF2's lattice (a = 3.859 Å), and is 7.7 Å thick, with its lowest 60% of atoms held. In rev-vdW-DF2 its surface energy is 22% above that of the lowest face that was tried, (111). In rev-vdW-DF2's tests of this slab with Cl, CO and an adatom, a finer k-mesh than the energies' moved an energy of adsorption by up to 0.009 eV (0.5%), a wider cell (where the site was the same) by 0.02 eV (0.9%), and more held layers by 0.06 eV (3.3%), where the percentages are of those energies' mean size. This face is as it was cut. A real clean Ir(100) takes on a denser, nearly hexagonal top layer, which many adsorbates undo, and which wasn't calculated.", "method": "Plane-wave PAW DFT. rev-vdW-DF2 made the structures and vibrations, from starts that learned potentials proposed, and r²SCAN+rVV10, optB88-vdW and RPBE are single points on those structures. optB88-vdW is close kin to rev-vdW-DF2, so their agreement shows little, and RPBE has no dispersion, so it binds large fragments too weakly. A star marks what is adsorbed. Each fragment is alone in its cell on a clean face, where a film that grows is crowded and rough. Energies are electronic, with no zero-point energy unless they say so. The slab is Ir80, with its lowest 48 atoms held, in a cell of 1.19 nm² by 25 Å, with a dipole correction. Its k-mesh is 2×2 shifted for structures and 3×3 shifted for energies, which are extrapolated from a Gaussian smearing of 0.2 eV. Each energy had a search for lower electronic states. rev-vdW-DF2's also tested for a magnet, and the other methods have spin only where it found one. Free molecules and solids were relaxed in rev-vdW-DF2 too, in cells and meshes of their own, and each method has one cutoff for them and the slab. Atoms count as bonded within 1.22 times the sum of their covalent radii plus 0.1 Å, and hollows of different stacking aren't told apart. Wavenumbers are with the slab held still, so by the reduced mass the stretch of a bond to one of its atoms is too low, by up to about half where that atom is much the lighter.", "search": "The learned potential PET-MAD relaxed 112 starts, which were made by docking it at random sites. It then tried 64 changes to the lowest. Another learned potential relaxed 144 more starts. DFT relaxed 2 of the proposed structures.", "known_errors": ["Against 9 binding energies of H, O and small molecules on Ru, Rh and Ir, derived from measurements, the mean absolute error was 0.33 eV (29% of the mean size) in rev-vdW-DF2, 0.49 (43%) in r²SCAN+rVV10, 0.33 (29%) in optB88-vdW and 0.29 (25%) in RPBE. In rev-vdW-DF2, all of them were too strong. RPBE's error is mostly that of NH₃ and two alkanes, which it binds too weakly or not at all. In rev-vdW-DF2, 7 differences between them of over 0.2 eV (0.61 on average) were 25% off, and 100% had the right sign. So rev-vdW-DF2 missed our pass mark (0.2 eV and 25%, with differences under 50% off and 85% right in sign). Trends between faces are barely tested. No measured case had a halogen, a precursor or a large ligand, or was on Mo or a compound.", "A random 75 early fragments were searched again, about three times as hard and from another seed. In rev-vdW-DF2 that found a state over 0.1 eV lower (3% of a mean formation energy) in 6 of them, by at most 0.8 eV. The larger ones among them had had about 50 to 65 starts on PET-MAD, where later ones have 112."], "first_starts_that_became_something_else_on_PET-MAD": {"CHCCH* + H*": 15, "C2H2* + CH*": 4, "cyclo[CHCHCH]*": 2, "CHCHC* + H*": 1}, "formation_energy_eV": {"reaction": "3 CH4(g) → CHCHCH* + 4.5 H2(g)", "rev-vdW-DF2": 1.59, "r²SCAN+rVV10": 1.72, "optB88-vdW": 1.67, "RPBE": 2.75, "range": "1.16 eV, 60% of their mean size (0.13 eV without RPBE)", "signs": "agree"}, "in_rev-vdW-DF2": {"bonded": "C to 2 Ir (×2)", "bonds_to_the_slab_Å": {"C1–Ir(s)": [2.05, 2.12], "C5–Ir(s)": [2.05, 2.12]}, "own_bonds_Å": {"C1–H2": 1.1, "C1–C3": 1.44, "C3–H4": 1.1, "C3–C5": 1.44, "C5–H6": 1.1}, "bader_charge_e": -0.35, "bader_charges_e": {"C1": -0.25, "H2": 0.07, "C3": -0.05, "H4": 0.06, "C5": -0.25, "H6": 0.07}, "work_function_eV": {"clean": 5.81, "with_it": 5.27}, "d_band_centre_of_the_bonded_atoms_when_clean_eV": -2.02, "largest_move_of_a_slab_atom_Å": 0.09, "wavenumbers_cm-1": "160 207 353 377 507 550 648 766 775 891 977 1069 1184 1209 1352 3005 3023 3030", "poses_and_their_eV_above_it_on_the_structures_mesh": [["C to 2 Ir (×2)", 0.0], ["C to 2 Ir (×2); C to 1 Ir", 0.57]], "structure_Å": "C1 0.00 0.00 1.62; H2 -0.06 -0.83 2.33; C3 -0.50 1.27 2.07; H4 -1.18 1.27 2.94; C5 0.00 2.53 1.62; H6 -0.06 3.36 2.33; Ir(s) -1.44 -0.13 0.07; Ir(s) 1.34 -0.11 0.07; Ir(s) -1.44 2.66 0.07; Ir(s) 1.34 2.65 0.07"}, "run_times": ["a search for a fragment's poses with the learned potential PET-MAD (86 atoms): 598 s on 16 vCPUs (Intel Xeon).", "relaxations with a learned potential, and not DFT (86 atoms): 22 s on one shared H100.", "rev-vdW-DF2 relaxation of a slab, 3 runs (80 to 86 atoms): 58 to 201 s each on 16 vCPUs (AMD EPYC, Intel Xeon).", "rev-vdW-DF2 single point on a slab, with a search for lower electronic states, 3 runs (80 to 86 atoms): 29 to 641 s each on 16 vCPUs (AMD EPYC).", "r²SCAN+rVV10 single point on a slab, with a search for lower electronic states, 2 runs (80 to 86 atoms): 193 to 278 s each on 16 vCPUs (AMD EPYC).", "optB88-vdW single point on a slab, with a search for lower electronic states, 2 runs (80 to 86 atoms): 49 to 176 s each on 16 vCPUs (AMD EPYC, Intel Xeon).", "RPBE single point on a slab, with a search for lower electronic states, 2 runs (80 to 86 atoms): 56 to 118 s each on 16 vCPUs (AMD EPYC, Intel Xeon).", "rev-vdW-DF2 force constants of an adsorbate by finite differences in the DFT code (86 atoms): 1,209 s on 16 vCPUs (AMD EPYC)."]}